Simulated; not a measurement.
{"series": "Ions by the loss of iPr from AlMeₙ(iPr), in the gas", "what_changes": "the number of Me ligands, n", "about": "These values are gathered from the members' own records, and the series may have further members that aren't given here. A pair of members is compared in the methods that have both. The methods disagree on it if two put it in opposite orders, each by more than any stated margin, and it's otherwise too close to tell if one is within that margin. Signs are counted likewise. A percentage is null where the mean size is within the margin. Agreement between methods doesn't show that they're right.", "quantities": [{"quantity": "the threshold at 0 K of dissociative attachment, with the electron on what is lost, in eV", "methods_and_checks": ["A threshold is the least energy that an electron has to bring for the parts at rest, with no barrier or resonance calculated, and a negative one means that the step gives out energy. Single points in PySCF, in a triple-zeta basis with diffuse functions (quadruple zeta for CCSD(T)), on ωB97X-D3(BJ) structures, with a shared spin–orbit shift and, unless the value is vertical, zero-point energy. A member may never have been made. Each ion has the lowest form that any start reached. Other isomers weren't searched for, and may lie lower. Thresholds of attachment aren't checked against measurements."], "members": [{"member": "e⁻ + Al(iPr) → Al + iPr⁻", "ωB97M-V": 2.9, "PBE0-D3(BJ)": 2.82, "r²SCAN-D4": 2.68, "B2GP-PLYP-D3(BJ)": 2.87, "CCSD(T)": 2.82}, {"member": "e⁻ + AlMe(iPr) → AlMe + iPr⁻", "ωB97M-V": 1.58, "PBE0-D3(BJ)": 1.88, "r²SCAN-D4": 1.91, "B2GP-PLYP-D3(BJ)": 1.76, "CCSD(T)": 1.63}, {"member": "e⁻ + AlMe2(iPr) → AlMe2 + iPr⁻", "ωB97M-V": 3.44, "PBE0-D3(BJ)": 3.27, "r²SCAN-D4": 3.15, "B2GP-PLYP-D3(BJ)": 3.34, "CCSD(T)": 3.33}], "agreement": {"margin": 0.05, "all methods": {"on_each_member's_sign": {"agree": 3, "disagree": 0}, "on_each_pair's_order": {"agree": 3, "disagree": 0}}, "PBE0-D3(BJ) against ωB97M-V": {"on_each_member's_sign": {"agree": 3, "disagree": 0}, "on_each_pair's_order": {"agree": 3, "disagree": 0}, "mean_difference": 0.0167, "mean_absolute_difference_as_percent_of_the_mean_size": 6.9, "mean_absolute_difference_in_changes_between_members_as_percent_of_their_mean_size": 25.3}, "r²SCAN-D4 against ωB97M-V": {"on_each_member's_sign": {"agree": 3, "disagree": 0}, "on_each_pair's_order": {"agree": 3, "disagree": 0}, "mean_difference": -0.06, "mean_absolute_difference_as_percent_of_the_mean_size": 10.6, "mean_absolute_difference_in_changes_between_members_as_percent_of_their_mean_size": 33.3}, "B2GP-PLYP-D3(BJ) against ωB97M-V": {"on_each_member's_sign": {"agree": 3, "disagree": 0}, "on_each_pair's_order": {"agree": 3, "disagree": 0}, "mean_difference": 0.0167, "mean_absolute_difference_as_percent_of_the_mean_size": 3.9, "mean_absolute_difference_in_changes_between_members_as_percent_of_their_mean_size": 15.1}, "CCSD(T) against ωB97M-V": {"on_each_member's_sign": {"agree": 3, "disagree": 0}, "on_each_pair's_order": {"agree": 3, "disagree": 0}, "mean_difference": -0.0467, "mean_absolute_difference_as_percent_of_the_mean_size": 3.0, "mean_absolute_difference_in_changes_between_members_as_percent_of_their_mean_size": 8.6}}}, {"quantity": "the threshold at 0 K of dissociative ionisation, in eV", "methods_and_checks": ["A threshold is the least energy that an electron has to bring for the parts at rest, with no barrier or resonance calculated, and a negative one means that the step gives out energy. Single points in PySCF, in a triple-zeta basis with diffuse functions (quadruple zeta for CCSD(T)), on ωB97X-D3(BJ) structures, with a shared spin–orbit shift and, unless the value is vertical, zero-point energy. A member may never have been made. Each ion has the lowest form that any start reached. Other isomers weren't searched for, and may lie lower. The check that follows covers only the members that are marked as within it. On 16 measured thresholds of dissociative ionisation (of halomethanes, three hydrides and three carbonyls), ωB97M-V is off by a mean of 0.25 eV (2.1%), which passes the limit of 3% that was set beforehand, as do its trends."], "members": [{"member": "e⁻ + Al(iPr) → Al⁺ + iPr + 2 e⁻", "ωB97M-V": 8.27, "PBE0-D3(BJ)": 8.5, "r²SCAN-D4": 8.42, "B2GP-PLYP-D3(BJ)": 8.4, "CCSD(T)": 8.56}, {"member": "e⁻ + AlMe(iPr) → AlMe⁺ + iPr + 2 e⁻", "ωB97M-V": 9.03, "PBE0-D3(BJ)": 9.12, "r²SCAN-D4": 9.04, "B2GP-PLYP-D3(BJ)": 9.09, "CCSD(T)": 9.25}, {"member": "e⁻ + AlMe2(iPr) → AlMe2⁺ + iPr + 2 e⁻", "ωB97M-V": 9.14, "PBE0-D3(BJ)": 9.06, "r²SCAN-D4": 8.99, "B2GP-PLYP-D3(BJ)": 9.1, "CCSD(T)": 9.28}], "agreement": {"margin": 0.05, "all methods": {"on_each_member's_sign": {"agree": 3, "disagree": 0}, "on_each_pair's_order": {"agree": 2, "disagree": 1}}, "PBE0-D3(BJ) against ωB97M-V": {"on_each_member's_sign": {"agree": 3, "disagree": 0}, "on_each_pair's_order": {"agree": 2, "disagree": 1}, "mean_difference": 0.08, "mean_absolute_difference_as_percent_of_the_mean_size": 1.5, "mean_absolute_difference_in_changes_between_members_as_percent_of_their_mean_size": 35.6}, "r²SCAN-D4 against ωB97M-V": {"on_each_member's_sign": {"agree": 3, "disagree": 0}, "on_each_pair's_order": {"agree": 2, "disagree": 0, "too_close_to_tell": 1}, "mean_difference": 0.00333, "mean_absolute_difference_as_percent_of_the_mean_size": 1.2, "mean_absolute_difference_in_changes_between_members_as_percent_of_their_mean_size": 34.5}, "B2GP-PLYP-D3(BJ) against ωB97M-V": {"on_each_member's_sign": {"agree": 3, "disagree": 0}, "on_each_pair's_order": {"agree": 2, "disagree": 0, "too_close_to_tell": 1}, "mean_difference": 0.05, "mean_absolute_difference_as_percent_of_the_mean_size": 0.9, "mean_absolute_difference_in_changes_between_members_as_percent_of_their_mean_size": 19.5}, "CCSD(T) against ωB97M-V": {"on_each_member's_sign": {"agree": 3, "disagree": 0}, "on_each_pair's_order": {"agree": 2, "disagree": 0, "too_close_to_tell": 1}, "mean_difference": 0.217, "mean_absolute_difference_as_percent_of_the_mean_size": 2.5, "mean_absolute_difference_in_changes_between_members_as_percent_of_their_mean_size": 17.2}}}, {"quantity": "the threshold at 0 K of dissociative attachment, with the electron on what remains, in eV", "methods_and_checks": ["A threshold is the least energy that an electron has to bring for the parts at rest, with no barrier or resonance calculated, and a negative one means that the step gives out energy. Single points in PySCF, in a triple-zeta basis with diffuse functions (quadruple zeta for CCSD(T)), on ωB97X-D3(BJ) structures, with a shared spin–orbit shift and, unless the value is vertical, zero-point energy. A member may never have been made. Each ion has the lowest form that any start reached. Other isomers weren't searched for, and may lie lower. Thresholds of attachment aren't checked against measurements."], "members": [{"member": "e⁻ + Al(iPr) → Al⁻ + iPr", "ωB97M-V": 2.29, "PBE0-D3(BJ)": 1.91, "r²SCAN-D4": 1.67, "B2GP-PLYP-D3(BJ)": 2.21, "CCSD(T)": 2.16}, {"member": "e⁻ + AlMe2(iPr) → AlMe2⁻ + iPr", "ωB97M-V": 2.22, "PBE0-D3(BJ)": 2.09, "r²SCAN-D4": 2.01, "B2GP-PLYP-D3(BJ)": 2.19, "CCSD(T)": 2.12}], "agreement": {"margin": 0.05, "all methods": {"on_each_member's_sign": {"agree": 2, "disagree": 0}, "on_each_pair's_order": {"agree": 0, "disagree": 1}}, "PBE0-D3(BJ) against ωB97M-V": {"on_each_member's_sign": {"agree": 2, "disagree": 0}, "on_each_pair's_order": {"agree": 0, "disagree": 1}, "mean_difference": -0.255, "mean_absolute_difference_as_percent_of_the_mean_size": 11.3, "mean_absolute_difference_in_changes_between_members_as_percent_of_their_mean_size": 357.1}, "r²SCAN-D4 against ωB97M-V": {"on_each_member's_sign": {"agree": 2, "disagree": 0}, "on_each_pair's_order": {"agree": 0, "disagree": 1}, "mean_difference": -0.415, "mean_absolute_difference_as_percent_of_the_mean_size": 18.4, "mean_absolute_difference_in_changes_between_members_as_percent_of_their_mean_size": 585.7}, "B2GP-PLYP-D3(BJ) against ωB97M-V": {"on_each_member's_sign": {"agree": 2, "disagree": 0}, "on_each_pair's_order": {"agree": 0, "disagree": 0, "too_close_to_tell": 1}, "mean_difference": -0.055, "mean_absolute_difference_as_percent_of_the_mean_size": 2.4, "mean_absolute_difference_in_changes_between_members_as_percent_of_their_mean_size": 71.4}, "CCSD(T) against ωB97M-V": {"on_each_member's_sign": {"agree": 2, "disagree": 0}, "on_each_pair's_order": {"agree": 0, "disagree": 0, "too_close_to_tell": 1}, "mean_difference": -0.115, "mean_absolute_difference_as_percent_of_the_mean_size": 5.1, "mean_absolute_difference_in_changes_between_members_as_percent_of_their_mean_size": 42.9}}}]}